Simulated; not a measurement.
{"formula": "La2Rh4AuSn3", "space_group": "P-4m2", "property": "Mössbauer parameters", "of": {"nucleus": "119Sn"}, "method": {"name": "r²SCAN", "program": "dft", "known_error": "In our tests its isomer shifts missed 27 measured ones by 0.12 mm/s on average, and its splittings were typically a quarter off, and too large for tin(II)."}, "notes": ["The parameters are for atoms at rest. Velocities are for the γ ray of 23.87 keV. The splitting has the sign of eQVzz, for the excited level's tabulated quadrupole moment Q of −132 mb (Stone, IAEA, INDC(NDS)-0833, 2021). A site's number counts its element's sites in the structure's order.", "The isomer shift is against CaSnO₃ or SnO₂, from the density at the nucleus by a straight line that is fitted to the measured shifts of 27 sites. How well it ranks similar crystals hasn't been tested.", "Spin–orbit coupling is left out, which can move the gradients at and beside Au and Sn. In our tests it moved some heavy elements' by next to nothing, and Bi's in Bi₂Se₃ by over half."], "structure": {"cell": {"a": 4.383, "c": 11.17}, "sites": [["La", "2g", 0, 0.5, 0.2595], ["Rh", "1a", 0, 0, 0], ["Rh", "1b", 0.5, 0.5, 0], ["Rh", "2g", 0, 0.5, 0.6432], ["Au", "1c", 0.5, 0.5, 0.5], ["Sn", "1d", 0, 0, 0.5], ["Sn", "2g", 0, 0.5, 0.8745]], "relaxed_in": "r²SCAN", "starting_structure": "a calculated one from the Alexandria database"}, "values": {"sites": {"Sn1": {"isomer_shift_mm_per_s": 1.86, "quadrupole_splitting_mm_per_s": 1.13, "Vzz_1e21_V_per_m2": -13.6, "asymmetry": 0, "Vzz_axis": "along c"}, "Sn2": {"isomer_shift_mm_per_s": 1.66, "quadrupole_splitting_mm_per_s": 0.64, "Vzz_1e21_V_per_m2": -7.66, "asymmetry": 0.11, "Vzz_axis": "along c (towards a neighbouring Rh)"}}, "mean_isomer_shift_mm_per_s": 1.72}, "ground_state": {"method": "r²SCAN", "program": "dft", "energy_above_hull_meV_per_atom": 65, "magnetic_order": "none"}, "notes_on_the_results": {"notes": ["By Löwdin's projections, Sn1's valence shell holds 1.43 s and 2.77 p electrons, of which the p orbital along the axis of Vzz holds 0.98 electrons, and the two across it 0.90 each on average; Sn2's valence shell holds 1.34 s and 2.80 p electrons, of which the p orbital along the axis of Vzz holds 0.97 electrons, and the two across it 0.92 each on average. These counts move charge from anions to cations, so they compare only between sites with like neighbours, and to about 0.03 electron. In our tests an imbalance of under 0.2 electron followed the gradient poorly. In a few test crystals an s electron was worth about +3.6 mm/s of shift, and a p electron −0.4."]}, "run_times": {"this_property": ["r²SCAN single point with electric field gradients (10 atoms, 1,960 k-points): 33 s on 16 vCPUs (AMD EPYC).", "r²SCAN single point with electric field gradients (10 atoms, 864 k-points): 63 s on 4 vCPUs (AMD EPYC).", "r²SCAN single point (10 atoms, 384 k-points): 48 s on 4 vCPUs (AMD EPYC).", "Together these used 16 vCPU-minutes."]}}